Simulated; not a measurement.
{"formula": "Mg3CuGa2", "space_group": "Ibam", "property": "orbital make-up of the electronic states", "method": {"name": "r²SCAN, with Löwdin's projections of the states", "program": "our DFT code", "known_error": "In our tests on 61 crystals, our DFT code and VASP agreed within 0.05 eV on a centre and 1 point on a share nine times in ten, but another choice of orbitals often changes a share by 10 to 60% of itself, and typically moves a centre by 0.1 eV, or by 0.3 for an early metal's d and 0.7 for a metal's p."}, "notes": ["Our DFT code projects the states on free atoms' orbitals, made orthogonal by Löwdin's method, and our own script averages over energy, so counts and shares are approximate.", "A shell's centre is the mean energy of the middle 80% of its filled states, over all its element's atoms, and its marks are the means around their 10% and 90% points. Its count includes its share of the bonds, so a formally empty shell has one too.", "Energies are from the Fermi level, and states are counted down to −12 eV, or −17 for Ga 4s and Ga 4p. A shell may have gaps between its marks, so its centre is a mean and needn't be a level. Weight in a distant band can pull a mark far out, and the centre too.", "Densities of states are of both spins, and are converged to about 5%, except beside narrow peaks and in dips. Those at the Fermi level are averaged over about 0.1 eV, so beside a steep edge they take in its tail.", "The rest of the states lies in shells that aren't named, such as most elements' outer s, or in no orbital, as between the atoms. Most metals' empty p shells aren't projected on, so their neighbours' counts and shares take in part of that weight."], "values": {"filled_shells": {"Cu 3d": {"electrons_per_atom": 9.8, "centre_eV": -3.28, "lower_mark_eV": -4.1, "upper_mark_eV": -2.4}, "Ga 4s": {"electrons_per_atom": 1.6, "centre_eV": -6.38, "lower_mark_eV": -8.5, "upper_mark_eV": -2.0}, "Ga 4p": {"electrons_per_atom": 3.3, "centre_eV": -2.51, "lower_mark_eV": -5.4, "upper_mark_eV": -0.4}}, "states_at_the_fermi_level_per_eV_per_atom": 0.28, "mean_states_per_eV_per_atom_in_ranges_from_the_fermi_level": {"−1.5 to 0 eV": 0.39, "−0.3 to 0 eV": 0.36, "0 to 0.3 eV": 0.28, "0 to 1.5 eV": 0.29}, "shares_at_the_fermi_level_percent": {"Ga 4p": 67, "Ga 4s": 6, "Cu 3d": 6, "the rest": 21}, "states_at_the_fermi_level_per_eV_per_atom_of_its_element": {"Cu 3d": 0.095, "Ga 4s": 0.051, "Ga 4p": 0.56}}, "structure": {"cell": {"a": 5.443, "b": 14.426, "c": 5.554}, "sites": [["Mg", "4a", 0, 0, 0.25], ["Mg", "8j", 0.2167, 0.182, 0], ["Cu", "4b", 0.5, 0, 0.25], ["Ga", "8j", 0.208, 0.3744, 0]], "relaxed_in": "r²SCAN", "starting_structure": "a calculated one from the Alexandria database"}, "ground_state": {"method": "r²SCAN", "program": "our DFT code", "energy_above_hull_meV_per_atom": 102, "magnetic_order": "none"}, "notes_on_the_results": {"notes": ["Within 1.5 eV of the Fermi level the density of states, per eV and atom and averaged over about 0.1 eV, is highest (0.46) at −1.35 eV. Within 1.5 eV of the Fermi level it is lowest (0.27) at +0.70 eV."]}, "run_times": {"this_property": ["Our DFT code, r²SCAN single point with density of states (12 atoms, 7×7×7 k-mesh, 13×13×13 k-mesh for the density of states): 31 s on 16 vCPUs (Intel Xeon)."]}}